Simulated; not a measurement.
{"formula": "C12H20ClN5", "space_group": "P-1", "property": "relaxed structure and formation energy", "method": {"name": "r²SCAN+rVV10", "program": "dft", "known_error": "On molecular and organic crystals with hydrogen in our tests, none with a Hubbard U, it put 14 formation energies 0.1 eV per atom below their measured enthalpies, and made volumes 5% too small, on average. Its competing phases and elements may have used any of our builds. Put on one zero, their energies agreed within 0.13 meV per atom in nine of ten, but about one magnetic run in fifty ended in another state."}, "notes": ["The hull is built from a list of measured and predicted phases of these elements, in the same method. Most of those were relaxed by a learned potential and then loosely by DFT, which in a few left the potential's cell as it was.", "The formation energy leaves out zero-point energy, which matters with so much hydrogen.", "The cohesive energy is relative to free atoms, and not to free molecules.", "An organic compound can lie far above the hull and still keep, since its bonds change only over high barriers.", "The groups are judged by their atoms' distances, and leave out bonds to metals.", "A label such as C1 counts that element's sites, in the structure's order.", "The formation energy is relative to graphite, H₂ molecules, N₂ molecules and Cl₂ molecules.", "Our list of phases has no other structure of this formula, so none was compared.", "In a crystal of molecules, the gap in r²SCAN+rVV10 was typically 35 to 45% narrower than by G₀W₀ in our tests."], "values": {"formation_energy_eV_per_atom": -0.142, "energy_above_hull_meV_per_atom": 157, "cohesive_energy_eV_per_atom": 4.47, "band_gap_eV": 4.0, "gap_is_direct": true, "least_direct_gap_eV": 4.0, "density_g_per_cm3": 1.39, "volume_Å3_per_atom": 8.48, "magnetic_order": "none", "covalent_groups_of_non_metals_per_formula_unit": {"C12H20ClN5": 1}, "dimensions_of_bonding": 0, "is_polar": false, "nearest_neighbours_Å": {"C–H": 1.09, "C–N": 1.31, "C–Cl": 1.76}, "neighbours": {"C1, C5, C11 and C12": "2 H at 1.09 to 1.10 Å (108° apart), 1 N at 1.46 Å and 1 C at 1.52 Å (N–C–C 109 to 113°)", "C2, C6 and C7": "2 H at 1.09 to 1.10 Å (107 to 108° apart) and 2 C at 1.52 to 1.53 Å (C–C–C 110 to 111°)", "C3 and C8": "3 N at 1.34 to 1.37 Å", "C4": "2 N at 1.31 Å (131° apart) and 1 Cl at 1.76 Å", "C9 and C10": "3 H at 1.09 Å and 1 C at 1.52 Å", "H1, H2, H3, H4, H5, H6, H7, H8, H9, H10, H11, H12, H13, H14, H15, H16, H17, H18, H19 and H20": "1 C at 1.09 to 1.10 Å", "N1, N3 and N4": "2 C at 1.31 to 1.37 Å (112 to 116° apart)", "N2 and N5": "3 C at 1.34 to 1.46 Å", "Cl": "1 C at 1.76 Å"}, "lowest_mixture_of_other_formulas": [{"formula": "NH3", "space_group": "P2_13", "share_of_atoms": 0.421, "formation_energy_eV_per_atom": -0.365, "structure_is_from": "the Materials Project"}, {"formula": "C", "share_of_atoms": 0.289}, {"formula": "NH4Cl", "space_group": "P-43m", "share_of_atoms": 0.158, "formation_energy_eV_per_atom": -0.706, "structure_is_from": "the Materials Project"}, {"formula": "CH4", "space_group": "I-43m", "share_of_atoms": 0.132, "formation_energy_eV_per_atom": -0.258, "structure_is_from": "the Materials Project"}], "energy_above_that_mixture_meV_per_atom": 157}, "structure": {"cell": {"a": 8.603, "b": 8.722, "c": 9.182, "alpha": 90.54, "beta": 110.04, "gamma": 94.83}, "sites": [["C", "2i", 0.0232, 0.138, 0.2204], ["C", "2i", 0.0651, 0.0231, 0.8281], ["C", "2i", 0.0602, 0.272, 0.4684], ["C", "2i", 0.0909, 0.3849, 0.6956], ["C", "2i", 0.219, 0.7802, 0.7276], ["C", "2i", 0.253, 0.0181, 0.8951], ["C", "2i", 0.3127, 0.9386, 0.778], ["C", "2i", 0.317, 0.3333, 0.6463], ["C", "2i", 0.3492, 0.8622, 0.3569], ["C", "2i", 0.378, 0.4148, 0.1723], ["C", "2i", 0.4123, 0.5871, 0.1592], ["C", "2i", 0.4312, 0.7147, 0.4094], ["H", "2i", -0.0002, 0.2104, 0.119], ["H", "2i", 0.0188, 0.0765, 0.9114], ["H", "2i", 0.0323, 0.0931, 0.7256], ["H", "2i", 0.1568, 0.1355, 0.2748], ["H", "2i", 0.248, 0.7052, 0.8271], ["H", "2i", 0.2523, 0.7249, 0.6373], ["H", "2i", 0.2852, 0.9537, 1.0021], ["H", "2i", 0.2587, 0.8473, 0.2394], ["H", "2i", 0.2926, 0.009, 0.6761], ["H", "2i", 0.3152, 0.1344, 0.9261], ["H", "2i", 0.2822, 0.8934, 0.4328], ["H", "2i", 0.296, 0.3642, 0.0604], ["H", "2i", 0.296, 0.6414, 0.1215], ["H", "2i", 0.3184, 0.3912, 0.2584], ["H", "2i", 0.3369, 0.6226, 0.4107], ["H", "2i", 0.4458, 0.9255, 0.8272], ["H", "2i", 0.4416, 0.957, 0.3599], ["H", "2i", 0.473, 0.6094, 0.0741], ["H", "2i", 0.4941, 0.3603, 0.2061], ["H", "2i", 0.4777, 0.2686, 0.4741], ["N", "2i", 0.0155, 0.6689, 0.4381], ["N", "2i", 0.04, 0.7905, 0.67], ["N", "2i", 0.2248, 0.2698, 0.5066], ["N", "2i", 0.2534, 0.3939, 0.7491], ["N", "2i", 0.4835, 0.3373, 0.6925], ["Cl", "2i", 0.0007, 0.4527, 0.8261]], "relaxed_in": "r²SCAN+rVV10", "before_relaxation": {"source": "a measured one from the Crystallography Open Database", "space_group": "P-1", "cell": {"a": 8.725, "b": 8.997, "c": 9.302, "alpha": 90.98, "beta": 110.76, "gamma": 94.66}, "sites": [["C", "2i", 0.0299, 0.1365, 0.2296], ["C", "2i", 0.0557, 0.0207, 0.8195], ["C", "2i", 0.0631, 0.2729, 0.4725], ["C", "2i", 0.0929, 0.3884, 0.6953], ["C", "2i", 0.2137, 0.7852, 0.7238], ["C", "2i", 0.2423, 0.0181, 0.8876], ["C", "2i", 0.3034, 0.9407, 0.7737], ["C", "2i", 0.3175, 0.3407, 0.6487], ["C", "2i", 0.3592, 0.8503, 0.3558], ["C", "2i", 0.3793, 0.41, 0.1696], ["C", "2i", 0.4128, 0.577, 0.1575], ["C", "2i", 0.4335, 0.7044, 0.4057], ["H", "2i", 0.0111, 0.1968, 0.1379], ["H", "2i", 0.0168, 0.0653, 0.8969], ["H", "2i", 0.0263, 0.0837, 0.7291], ["H", "2i", 0.15, 0.1315, 0.2803], ["H", "2i", 0.2439, 0.7205, 0.8127], ["H", "2i", 0.2478, 0.7406, 0.6431], ["H", "2i", 0.2729, 0.9645, 0.9844], ["H", "2i", 0.2822, 0.8377, 0.2491], ["H", "2i", 0.285, 0.0012, 0.6822], ["H", "2i", 0.2952, 0.1216, 0.912], ["H", "2i", 0.3005, 0.879, 0.4228], ["H", "2i", 0.306, 0.3658, 0.0694], ["H", "2i", 0.3068, 0.6222, 0.1195], ["H", "2i", 0.3271, 0.3928, 0.2461], ["H", "2i", 0.3452, 0.6276, 0.4048], ["H", "2i", 0.4232, 0.9325, 0.8222], ["H", "2i", 0.4471, 0.9285, 0.3633], ["H", "2i", 0.4675, 0.5937, 0.0815], ["H", "2i", 0.4834, 0.3637, 0.2012], ["H", "2i", 0.4867, 0.2815, 0.4874], ["N", "2i", 0.0131, 0.6687, 0.4368], ["N", "2i", 0.0353, 0.7933, 0.6639], ["N", "2i", 0.227, 0.2742, 0.5108], ["N", "2i", 0.2545, 0.4007, 0.7498], ["N", "2i", 0.4829, 0.3486, 0.6944], ["Cl", "2i", 0.0036, 0.4575, 0.8213]]}}, "measured": ["Measured at 100 K: a = 8.725 Å, b = 8.997 Å, c = 9.302 Å, α = 90.98°, β = 110.76° and γ = 94.66° (Ghabbour and El-Faham, Zeitschrift für Kristallographie - New Crystal Structures, 2016; COD 8106839). The relaxed volume is 5.2% smaller. In the measured cell, the relaxed fractional coordinates put every atom but H within 0.15 Å of its measured place, and every H within 0.27 Å. A measured place of H is often rough, above all where it was found with X-rays, which hardly see H and put it too near the atom that it is bonded to."], "notes_on_the_results": {"notes": ["DFT reaches this structure both by itself and after a learned potential has taken the relaxation's first steps. No distortion of lower symmetry was looked for, except any that an order of spins or orbitals brings, so the crystal may be unstable against one.", "Its volume ends 5% smaller than in the measured structure from which it began. The calculation leaves out thermal and zero-point expansion.", "The strongest bonds, judged by their lengths, form separate C₁₂H₂₀N₅Cl groups, and the shortest contact between those is H–H at 2.21 Å. Between atoms other than H it is N–N at 3.19 Å.", "No moments survive from a start with parallel spins.", "The band gap is direct, at a point near k = (−0.33, 0.11, 0.42). The conduction bands are as low at a point near k = (−0.29, 0.06, 0.54), to within 0.01 eV. Here k is in the reciprocal axes of the conventional cell."]}, "run_times": {"relaxation_and_ground_state": ["The learned potential PET-MAD, first guess at the structure, which DFT may not use (76 atoms): 78 s on 4 vCPUs (AMD EPYC).", "r²SCAN+rVV10 single point, 2 runs (76 atoms, 18 k-points, spin-polarised): 15 to 22 s each on 16 vCPUs.", "r²SCAN+rVV10 relaxation, 5 runs (76 atoms): from 11 s (18 k-points, 2 steps) to 29 s (18 k-points, 12 steps) on 16 vCPUs, summing to 1.7 min.", "r²SCAN+rVV10 single point with band energies, 2 runs (76 atoms, 18 k-points): 26 s (bands at 78 k-points) and 47 s (bands at 60 k-points) on 16 vCPUs (Intel Xeon).", "Together these used 61 vCPU-minutes."]}}